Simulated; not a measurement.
{"series": "Responses to fields and strains: HfO2 with 1 Si on cation sites and 1 X on cation sites, in a cell of 32 formula units, stress-free", "what_changes": "the element X", "about": "These values are gathered from the members' own records, and the series may have further members that aren't given here. A pair of members is compared in the methods that have both. The methods disagree on it if two put it in opposite orders, each by more than any stated margin, and it's otherwise too close to tell if one is within that margin. Signs are counted likewise. A percentage is null where the mean size is within the margin. Agreement between methods doesn't show that they're right.", "quantities": [{"quantity": "the polar phase's mean static permittivity", "methods_and_checks": ["DFT, for one domain at 0 K, from structures that the learned potential PET-MAD proposed. Each functional has its own relaxations. Against measurements, the static permittivity of stress-free cells in r²SCAN+rVV10 had errors of −31 to +145% (8 values) in HfO2 and its alloys and −11 to +27% (6 values) in ZrO2 and its alloys."], "members": [{"member": "Ce", "r²SCAN+rVV10": 22.3, "r²SCAN": 23.6, "PBEsol": 23.6, "LDA": 22.3, "HSE06": 24.0}, {"member": "Ti", "r²SCAN+rVV10": 23.7, "r²SCAN": 24.2, "PBEsol": 25.9, "LDA": 24.3, "HSE06": 23.4}, {"member": "Sn", "r²SCAN+rVV10": 22.5, "r²SCAN": 22.9, "PBEsol": 23.4, "LDA": 21.9, "HSE06": 22.0}], "agreement": {"margin": 0.2, "all methods": {"on_each_member's_sign": {"agree": 3, "disagree": 0}, "on_each_pair's_order": {"agree": 1, "disagree": 1, "too_close_to_tell": 1}}, "r²SCAN against r²SCAN+rVV10": {"on_each_member's_sign": {"agree": 3, "disagree": 0}, "on_each_pair's_order": {"agree": 2, "disagree": 0, "too_close_to_tell": 1}, "mean_difference": 0.733, "mean_absolute_difference_as_percent_of_the_mean_size": 3.2, "mean_absolute_difference_in_changes_between_members_as_percent_of_their_mean_size": 64.3}, "PBEsol against r²SCAN+rVV10": {"on_each_member's_sign": {"agree": 3, "disagree": 0}, "on_each_pair's_order": {"agree": 2, "disagree": 0, "too_close_to_tell": 1}, "mean_difference": 1.47, "mean_absolute_difference_as_percent_of_the_mean_size": 6.4, "mean_absolute_difference_in_changes_between_members_as_percent_of_their_mean_size": 92.9}, "LDA against r²SCAN+rVV10": {"on_each_member's_sign": {"agree": 3, "disagree": 0}, "on_each_pair's_order": {"agree": 2, "disagree": 0, "too_close_to_tell": 1}, "mean_difference": 0.0, "mean_absolute_difference_as_percent_of_the_mean_size": 1.8, "mean_absolute_difference_in_changes_between_members_as_percent_of_their_mean_size": 85.7}, "HSE06 against r²SCAN+rVV10": {"on_each_member's_sign": {"agree": 3, "disagree": 0}, "on_each_pair's_order": {"agree": 1, "disagree": 1, "too_close_to_tell": 1}, "mean_difference": 0.3, "mean_absolute_difference_as_percent_of_the_mean_size": 3.6, "mean_absolute_difference_in_changes_between_members_as_percent_of_their_mean_size": 157.1}}}, {"quantity": "the polar phase's e33, in C/m²", "methods_and_checks": ["DFT, for one domain at 0 K, from structures that the learned potential PET-MAD proposed. Each functional has its own relaxations. Signs are for an axis along the polarisation, as counted from the fluorite structure. This quantity wasn't checked against measurements in HfO2 or ZrO2."], "members": [{"member": "Ce", "r²SCAN+rVV10": -1.56, "r²SCAN": -1.46, "PBEsol": -1.5, "LDA": -1.6, "HSE06": -1.44}, {"member": "Ti", "r²SCAN+rVV10": -1.79, "r²SCAN": -1.76, "PBEsol": -1.68, "LDA": -1.64, "HSE06": -1.82}, {"member": "Sn", "r²SCAN+rVV10": -1.74, "r²SCAN": -1.76, "PBEsol": -1.66, "LDA": -1.69, "HSE06": -1.82}], "agreement": {"margin": 0.015, "all methods": {"on_each_member's_sign": {"agree": 3, "disagree": 0}, "on_each_pair's_order": {"agree": 2, "disagree": 1}}, "r²SCAN against r²SCAN+rVV10": {"on_each_member's_sign": {"agree": 3, "disagree": 0}, "on_each_pair's_order": {"agree": 2, "disagree": 0, "too_close_to_tell": 1}, "mean_difference": 0.0367, "mean_absolute_difference_as_percent_of_the_mean_size": 2.9, "mean_absolute_difference_in_changes_between_members_as_percent_of_their_mean_size": 52.2}, "PBEsol against r²SCAN+rVV10": {"on_each_member's_sign": {"agree": 3, "disagree": 0}, "on_each_pair's_order": {"agree": 3, "disagree": 0}, "mean_difference": 0.0833, "mean_absolute_difference_as_percent_of_the_mean_size": 4.9, "mean_absolute_difference_in_changes_between_members_as_percent_of_their_mean_size": 21.7}, "LDA against r²SCAN+rVV10": {"on_each_member's_sign": {"agree": 3, "disagree": 0}, "on_each_pair's_order": {"agree": 2, "disagree": 1}, "mean_difference": 0.0533, "mean_absolute_difference_as_percent_of_the_mean_size": 4.7, "mean_absolute_difference_in_changes_between_members_as_percent_of_their_mean_size": 82.6}, "HSE06 against r²SCAN+rVV10": {"on_each_member's_sign": {"agree": 3, "disagree": 0}, "on_each_pair's_order": {"agree": 2, "disagree": 0, "too_close_to_tell": 1}, "mean_difference": 0.00333, "mean_absolute_difference_as_percent_of_the_mean_size": 4.5, "mean_absolute_difference_in_changes_between_members_as_percent_of_their_mean_size": 87.0}}}, {"quantity": "the polar phase's d33 with its plane clamped, in pm/V", "methods_and_checks": ["DFT, for one domain at 0 K, from structures that the learned potential PET-MAD proposed. Each functional has its own relaxations. Signs are for an axis along the polarisation, as counted from the fluorite structure. This quantity wasn't checked against measurements in HfO2 or ZrO2."], "members": [{"member": "Ce", "note": "Its own record lists a doubt. The polar phase's softest strain has a modulus of 82 GPa in r²SCAN+rVV10, 70 GPa in r²SCAN, 76 GPa in PBEsol, 88 GPa in LDA and 50 GPa in HSE06, so the constants d that involve it are uncertain.", "r²SCAN+rVV10": -3.94, "r²SCAN": -3.68, "PBEsol": -3.93, "LDA": -4.05, "HSE06": -3.59}, {"member": "Ti", "r²SCAN+rVV10": -4.67, "r²SCAN": -4.61, "PBEsol": -4.53, "LDA": -4.11, "HSE06": -4.75}, {"member": "Sn", "r²SCAN+rVV10": -4.45, "r²SCAN": -4.6, "PBEsol": -4.4, "LDA": -4.24, "HSE06": -4.77}], "agreement": {"margin": 0.05, "all methods": {"on_each_member's_sign": {"agree": 3, "disagree": 0}, "on_each_pair's_order": {"agree": 2, "disagree": 1}}, "r²SCAN against r²SCAN+rVV10": {"on_each_member's_sign": {"agree": 3, "disagree": 0}, "on_each_pair's_order": {"agree": 2, "disagree": 0, "too_close_to_tell": 1}, "mean_difference": 0.0567, "mean_absolute_difference_as_percent_of_the_mean_size": 3.6, "mean_absolute_difference_in_changes_between_members_as_percent_of_their_mean_size": 56.2}, "PBEsol against r²SCAN+rVV10": {"on_each_member's_sign": {"agree": 3, "disagree": 0}, "on_each_pair's_order": {"agree": 3, "disagree": 0}, "mean_difference": 0.0667, "mean_absolute_difference_as_percent_of_the_mean_size": 1.5, "mean_absolute_difference_in_changes_between_members_as_percent_of_their_mean_size": 17.8}, "LDA against r²SCAN+rVV10": {"on_each_member's_sign": {"agree": 3, "disagree": 0}, "on_each_pair's_order": {"agree": 2, "disagree": 1}, "mean_difference": 0.22, "mean_absolute_difference_as_percent_of_the_mean_size": 6.7, "mean_absolute_difference_in_changes_between_members_as_percent_of_their_mean_size": 91.8}, "HSE06 against r²SCAN+rVV10": {"on_each_member's_sign": {"agree": 3, "disagree": 0}, "on_each_pair's_order": {"agree": 2, "disagree": 0, "too_close_to_tell": 1}, "mean_difference": -0.0167, "mean_absolute_difference_as_percent_of_the_mean_size": 5.7, "mean_absolute_difference_in_changes_between_members_as_percent_of_their_mean_size": 91.8}}}, {"quantity": "the tetragonal phase's mean static permittivity", "methods_and_checks": ["DFT, for one domain at 0 K, from structures that the learned potential PET-MAD proposed. Each functional has its own relaxations. Against measurements, the static permittivity of stress-free cells in r²SCAN+rVV10 had errors of −31 to +145% (8 values) in HfO2 and its alloys and −11 to +27% (6 values) in ZrO2 and its alloys."], "members": [{"member": "Ce", "note": "In every method the tetragonal cell has distorted with the cell's own period, and only 30 to 47% of the Hf and Zr that could have eight bonds keep them. That can halve its permittivity.", "r²SCAN+rVV10": 29.5, "r²SCAN": 28.3, "PBEsol": 28.5, "LDA": 29.5, "HSE06": 26.0}, {"member": "Ti", "note": "In every method the tetragonal cell has distorted with the cell's own period, and only 50 to 60% of the Hf and Zr that could have eight bonds keep them. That can halve its permittivity.", "r²SCAN+rVV10": 35.5, "r²SCAN": 37.3, "PBEsol": 37.2, "LDA": 34.8, "HSE06": 34.6}, {"member": "Sn", "note": "In every method the tetragonal cell has distorted with the cell's own period, and only 43 to 47% of the Hf and Zr that could have eight bonds keep them. That can halve its permittivity.", "r²SCAN+rVV10": 30.0, "r²SCAN": 31.4, "PBEsol": 30.8, "LDA": 29.4, "HSE06": 28.9}], "agreement": {"margin": 0.3, "all methods": {"on_each_member's_sign": {"agree": 3, "disagree": 0}, "on_each_pair's_order": {"agree": 2, "disagree": 0, "too_close_to_tell": 1}}, "r²SCAN against r²SCAN+rVV10": {"on_each_member's_sign": {"agree": 3, "disagree": 0}, "on_each_pair's_order": {"agree": 3, "disagree": 0}, "mean_difference": 0.667, "mean_absolute_difference_as_percent_of_the_mean_size": 4.6, "mean_absolute_difference_in_changes_between_members_as_percent_of_their_mean_size": 50.0}, "PBEsol against r²SCAN+rVV10": {"on_each_member's_sign": {"agree": 3, "disagree": 0}, "on_each_pair's_order": {"agree": 3, "disagree": 0}, "mean_difference": 0.5, "mean_absolute_difference_as_percent_of_the_mean_size": 3.7, "mean_absolute_difference_in_changes_between_members_as_percent_of_their_mean_size": 45.0}, "LDA against r²SCAN+rVV10": {"on_each_member's_sign": {"agree": 3, "disagree": 0}, "on_each_pair's_order": {"agree": 2, "disagree": 0, "too_close_to_tell": 1}, "mean_difference": -0.433, "mean_absolute_difference_as_percent_of_the_mean_size": 1.4, "mean_absolute_difference_in_changes_between_members_as_percent_of_their_mean_size": 11.7}, "HSE06 against r²SCAN+rVV10": {"on_each_member's_sign": {"agree": 3, "disagree": 0}, "on_each_pair's_order": {"agree": 3, "disagree": 0}, "mean_difference": -1.83, "mean_absolute_difference_as_percent_of_the_mean_size": 5.8, "mean_absolute_difference_in_changes_between_members_as_percent_of_their_mean_size": 43.3}}}, {"quantity": "the monoclinic phase's mean static permittivity", "methods_and_checks": ["DFT, for one domain at 0 K, from structures that the learned potential PET-MAD proposed. Each functional has its own relaxations. Against measurements, the static permittivity of stress-free cells in r²SCAN+rVV10 had errors of −31 to +145% (8 values) in HfO2 and its alloys and −11 to +27% (6 values) in ZrO2 and its alloys."], "members": [{"member": "Ce", "r²SCAN+rVV10": 17.7, "r²SCAN": 18.0, "PBEsol": 18.8, "LDA": 18.2, "HSE06": 17.3}, {"member": "Ti", "r²SCAN+rVV10": 17.9, "r²SCAN": 18.2, "PBEsol": 19.0, "LDA": 18.2, "HSE06": 17.7}, {"member": "Sn", "r²SCAN+rVV10": 17.3, "r²SCAN": 17.5, "PBEsol": 18.6, "LDA": 17.7, "HSE06": 16.9}], "agreement": {"margin": 0.2, "all methods": {"on_each_member's_sign": {"agree": 3, "disagree": 0}, "on_each_pair's_order": {"agree": 1, "disagree": 0, "too_close_to_tell": 2}}, "r²SCAN against r²SCAN+rVV10": {"on_each_member's_sign": {"agree": 3, "disagree": 0}, "on_each_pair's_order": {"agree": 2, "disagree": 0, "too_close_to_tell": 1}, "mean_difference": 0.267, "mean_absolute_difference_as_percent_of_the_mean_size": 1.5, "mean_absolute_difference_in_changes_between_members_as_percent_of_their_mean_size": 16.7}, "PBEsol against r²SCAN+rVV10": {"on_each_member's_sign": {"agree": 3, "disagree": 0}, "on_each_pair's_order": {"agree": 1, "disagree": 0, "too_close_to_tell": 2}, "mean_difference": 1.17, "mean_absolute_difference_as_percent_of_the_mean_size": 6.6, "mean_absolute_difference_in_changes_between_members_as_percent_of_their_mean_size": 33.3}, "LDA against r²SCAN+rVV10": {"on_each_member's_sign": {"agree": 3, "disagree": 0}, "on_each_pair's_order": {"agree": 2, "disagree": 0, "too_close_to_tell": 1}, "mean_difference": 0.4, "mean_absolute_difference_as_percent_of_the_mean_size": 2.3, "mean_absolute_difference_in_changes_between_members_as_percent_of_their_mean_size": 33.3}, "HSE06 against r²SCAN+rVV10": {"on_each_member's_sign": {"agree": 3, "disagree": 0}, "on_each_pair's_order": {"agree": 2, "disagree": 0, "too_close_to_tell": 1}, "mean_difference": -0.333, "mean_absolute_difference_as_percent_of_the_mean_size": 1.9, "mean_absolute_difference_in_changes_between_members_as_percent_of_their_mean_size": 33.3}}}]}